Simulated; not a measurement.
{"formula": "GdInCl6", "space_group": "C2", "property": "band gap", "method": {"name": "HSE06, without phonons or spin–orbit coupling", "program": "dft", "known_error": "In our tests on ten ionic halides to which it gave 4 to 6 eV, HSE06 was 1.1 to 2.6 eV narrower than the measured band gap."}, "notes": ["HSE06 with spin–orbit coupling isn't set up here for magnets.", "Spin–orbit coupling, which is left out, may change this gap.", "The remaining notes are on the crystal's structure and ground state.", "r²SCAN+rVV10 can choose the wrong magnetic order, or give one to a crystal that really has none."], "caution": "The crystal's structure or ground state is in some doubt; see the notes after the results.", "values": {"band_gap_eV": 4.9, "gap_type": "direct", "valence_top_at": "Γ", "conduction_bottom_at": "Γ", "least_direct_gap_eV": 4.9, "band_gap_with_spin_orbit_eV": null}, "structure": {"cell": {"a": 6.667, "b": 11.536, "c": 6.304, "beta": 110.51}, "sites": [["Gd", "2a", 0, 0, 0], ["In", "2a", 0, 0.668, 0], ["Cl", "4c", 0.227, 0.8256, 0.2514], ["Cl", "4c", 0.2317, 0.6633, 0.7578], ["Cl", "4c", 0.2443, 0.5141, 0.2467]], "relaxed_in": "r²SCAN+rVV10", "starting_structure": "a calculated one from the Open Quantum Materials Database"}, "ground_state": {"method": "r²SCAN+rVV10", "program": "dft", "energy_above_hull_meV_per_atom": 47, "band_gap_eV": 4.01, "magnetic_order": "ferromagnetic", "kind_of_order_is_decided_in_this_method": false}, "notes_on_the_results": {"notes": ["Both edges belong to the majority spin.", "The remaining notes are on the crystal's structure and ground state.", "The magnetic order is undecided, since the lowest states are too close to rank with confidence.", "The gap depends on the order: in r²SCAN+rVV10 and on the same k-points, another state, with opposed spins and no net moment, has a gap that is 0.06 eV wider."]}, "run_times": {"this_property": ["HSE06 single point with band energies (8 atoms, 3×3×3 k-mesh, bands at 5 k-points, spin-polarised): 14 s on 16 vCPUs (AMD EPYC)."]}}